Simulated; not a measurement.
{"material": "amorphous Si₅₈Al₃₆B₆ oxide", "family": "silicate glasses and oxynitrides", "design": {"base": "Si", "second": "Al", "second_percent": 36, "third": "B", "third_percent": 6, "fourth": null, "fourth_percent": 0, "nitrogen": 0}, "nominal_atomic_percent": {"Al": 12.9, "B": 2.15, "O": 64.16, "Si": 20.79}, "method": "One cell of this glass, which learned potentials quenched from the melt and DFT then relaxed. One cell's values scatter about the glass's. Springs kept the hot anions from pairing. So fast a quench leaves more disorder than a real glass has, and the composition may really crystallise or unmix. VASP then calculated the cells in r²SCAN+rVV10 at one k-point, without spin. A cell counts as relaxed if no force is over 0.15 eV/Å. A learned potential proposes how the ions follow a strain or a field, and directions in which it slides are pinned. That can leave one cell's modulus a fifth too high. The moduli are Voigt's averages, an upper bound. Neighbours are counted within 1.32 times the cation's usual distance to its three nearest anions, and their means are over the cations. The mean bond length averages each kind of bond's median. The formation energy is from the elements' crystals and molecules, whose runs had their own cutoff and k-meshes, with no correction. The electrons' responses are plain r²SCAN's. The spectrum is of independent electrons on a finer mesh, with the empty bands raised by HSE06's shift. Tauc's line is fitted where α is 30,000 to 200,000 per cm, and no gap is given where it ends well below the cells' lowest transitions. The index is at 633 nm, from ε∞ in a finite field, with that spectrum's dispersion.", "check_against_measurements": {"summary": "Against measurements on dense films and bulk glasses of oxides and oxynitrides, this method's mean error, and its root-mean-square error in a change, were: density 1% low and 5% (45 cases); Young's modulus 18% low and 21% (29 cases); index 1% high and 3% (34 cases); dielectric constant κ 3% low and 37% (76 cases); Tauc gap 13% low and 23% (31 cases, and 1 with no value). Over amorphous materials of all sorts, they were 1% high and 2% for 50 bond lengths, and 1% high and 13% for 53 coordination numbers. No formation energy or thermal conductivity was compared.", "properties": {"density": {"bar": "met", "least_change_taken_as_resolved": "12%"}, "Young's modulus": {"bar": "missed, with an error in a change of 21% (23% among films), against a bar of 11% and 64% for predicting no change", "least_change_taken_as_resolved": "26%"}, "refractive index": {"bar": "missed, with an error in a change of 4.1% among films, against a bar of 3.5% and 19% for predicting no change", "least_change_taken_as_resolved": "7%"}, "dielectric constant κ": {"bar": "missed, with an error in a change of 37% (45% among films), against a bar of 15% and 90% for predicting no change", "least_change_taken_as_resolved": "57%"}, "Tauc gap": {"bar": "missed, with an error in a change of 23%, against a bar of 9% and 39% for predicting no change", "least_change_taken_as_resolved": "26%"}, "mean bond length": {"bar": "missed, with an error in a change of 2.7% among films, against a bar of 2% and 22% for predicting no change", "least_change_taken_as_resolved": "4%"}, "mean coordination number": {"bar": "missed, with an error in a change of 13% (15% among films), against a bar of 10% and 69% for predicting no change", "least_change_taken_as_resolved": "17%"}}}, "atoms_in_the_cell": {"Al": 13, "B": 3, "O": 66, "Si": 21}, "density_g_per_cm3": 2.489, "youngs_modulus_gpa": 78.377, "mean_coordination": 4.027, "mean_bond_length_angstrom": 1.669, "formation_energy_ev_per_atom": -2.982, "static_dielectric_constant": 4.746, "refractive_index": 1.529, "tauc_gap_ev": 6.616, "bulk_modulus_gpa": 42.409, "shear_modulus_gpa": 32.877, "electronic_dielectric_constant": 2.31, "hse06_gap_between_levels_at_gamma_ev": 6.136, "failures": [], "structure_from_the_learned_potential": {"cubic_cell_side_angstrom": 11.157, "positions_angstrom": {"Al": [[9.017, 10.228, 4.714], [3.194, 10.156, 10.728], [6.773, 7.06, 3.639], [1.222, 5.524, 9.679], [3.995, 9.978, 2.553], [5.461, 0.676, 1.283], [3.02, 3.916, 5.293], [8.832, 8.606, 1.807], [8.192, 0.095, 1.684], [0.956, 3.309, 0.9], [8.342, 0.154, 7.097], [3.822, 1.267, 5.73], [6.56, 8.852, 0.714]], "B": [[5.757, 5.631, 9.831], [1.299, 9.464, 1.784], [0.219, 4.309, 7.386]], "O": [[1.674, 6.291, 2.152], [2.24, 2.383, 1.636], [8.558, 9.658, 6.424], [5.875, 2.117, 9.407], [11.128, 5.472, 6.754], [8.074, 9.767, 0.691], [4.252, 0.436, 10.774], [10.681, 3.193, 7.181], [0.139, 3.936, 2.256], [7.209, 7.813, 2.069], [1.026, 8.705, 2.878], [4.019, 0.648, 2.451], [5.064, 6.964, 3.812], [4.17, 7.989, 6.161], [6.878, 0.748, 0.18], [0.859, 1.414, 5.749], [3.816, 4.729, 1.779], [7.458, 8.042, 4.92], [1.39, 4.208, 8.305], [1.257, 1.591, 8.216], [8.622, 2.102, 9.995], [7.413, 0.276, 8.536], [7.533, 5.532, 3.805], [10.697, 10.569, 4.753], [8.888, 7.694, 9.528], [3.305, 2.703, 9.491], [1.626, 0.517, 3.447], [5.441, 1.191, 5.171], [0.046, 6.639, 4.268], [11.125, 2.595, 10.848], [6.252, 3.947, 2.168], [9.445, 1.164, 1.211], [10.319, 0.128, 10.169], [5.478, 4.763, 10.855], [2.537, 7.192, 4.431], [1.443, 4.419, 4.961], [3.809, 8.834, 9.852], [3.529, 10.822, 6.327], [10.822, 6.052, 10.068], [9.935, 0.726, 7.317], [7.071, 7.812, 7.674], [4.828, 2.512, 0.634], [5.969, 9.775, 6.274], [1.714, 10.731, 10.134], [7.984, 0.547, 5.211], [1.828, 4.729, 0.055], [6.792, 0.8, 2.759], [5.321, 9.939, 1.384], [3.199, 2.744, 6.791], [6.426, 8.171, 10.315], [4.013, 5.283, 5.539], [4.255, 9.621, 4.159], [0.306, 10.025, 1.076], [2.239, 6.76, 9.131], [3.233, 2.375, 4.294], [3.448, 6.857, 0.293], [10.057, 4.285, 4.572], [8.787, 9.953, 3.007], [8.743, 3.515, 2.5], [10.459, 1.834, 3.687], [0.003, 8.713, 10.039], [2.66, 9.647, 1.387], [7.037, 5.819, 9.432], [4.757, 6.328, 9.229], [7.12, 2.943, 4.407], [9.869, 7.572, 0.906]], "Si": [[6.8, 1.365, 4.369], [0.034, 1.631, 7.13], [7.248, 1.264, 9.798], [1.315, 7.21, 3.432], [7.189, 8.699, 6.351], [10.175, 3.371, 3.219], [5.128, 4.082, 1.091], [2.732, 1.584, 2.896], [7.348, 7.425, 9.226], [4.004, 6.818, 5.005], [9.902, 1.55, 10.876], [2.711, 5.699, 1.107], [2.335, 2.763, 8.218], [0.286, 0.752, 4.37], [4.42, 9.569, 5.768], [0.281, 10.207, 10.57], [0.074, 5.241, 5.102], [4.519, 1.952, 10.249], [10.179, 7.475, 10.47], [7.437, 4.061, 3.269], [3.573, 7.264, 9.842]]}}, "structure_relaxed_by_dft": {"cubic_cell_side_angstrom": 11.061, "positions_angstrom": {"Al": [[8.835, 9.895, 4.668], [3.209, 10.088, 10.621], [6.892, 7.093, 3.61], [1.247, 5.465, 9.543], [3.967, 9.868, 2.521], [5.426, 0.705, 1.313], [2.987, 3.868, 5.221], [8.831, 8.607, 1.685], [8.153, 0.154, 1.624], [0.955, 3.249, 0.817], [8.248, 0.149, 7.063], [3.761, 1.246, 5.688], [6.538, 8.788, 0.633]], "B": [[5.795, 5.543, 9.935], [1.274, 9.419, 1.732], [0.181, 4.283, 7.31]], "O": [[1.419, 6.257, 2.0], [2.213, 2.305, 1.557], [8.483, 9.534, 6.585], [5.81, 2.257, 9.383], [10.974, 5.451, 6.692], [8.026, 9.738, 0.581], [4.235, 0.488, 10.712], [10.583, 3.156, 7.091], [0.093, 3.799, 2.175], [7.221, 7.774, 2.002], [0.992, 8.681, 2.842], [3.973, 0.621, 2.442], [5.241, 7.06, 4.025], [3.868, 7.905, 6.153], [6.833, 0.826, 0.201], [0.821, 1.335, 5.669], [3.669, 4.739, 1.888], [7.689, 8.233, 4.78], [1.377, 4.186, 8.198], [1.26, 1.56, 8.136], [8.554, 2.155, 9.849], [7.242, 0.351, 8.447], [7.545, 5.532, 3.879], [10.516, 10.363, 4.751], [8.849, 7.608, 9.281], [3.248, 2.744, 9.449], [1.515, 0.458, 3.362], [5.367, 1.204, 5.108], [0.061, 6.646, 4.275], [0.018, 2.594, 10.605], [5.987, 3.882, 2.552], [9.418, 1.218, 1.137], [10.229, 0.134, 9.99], [5.638, 4.891, 0.071], [2.661, 7.026, 4.078], [1.42, 4.403, 4.916], [3.872, 8.755, 9.782], [3.479, 10.735, 6.353], [10.738, 5.96, 9.889], [9.822, 0.728, 7.294], [6.972, 7.505, 7.484], [4.783, 2.568, 0.713], [5.857, 9.528, 6.201], [1.742, 10.642, 9.983], [7.861, 0.381, 5.193], [1.839, 4.67, 0.011], [6.751, 0.834, 2.745], [5.305, 9.848, 1.363], [3.18, 2.725, 6.724], [6.427, 8.046, 10.159], [4.007, 5.215, 5.464], [4.109, 9.556, 4.15], [0.281, 9.947, 0.992], [2.275, 6.711, 9.041], [3.135, 2.32, 4.243], [3.393, 6.846, 0.36], [9.958, 4.248, 4.481], [8.765, 9.927, 2.89], [8.568, 3.502, 2.462], [10.243, 1.752, 3.68], [0.037, 8.632, 9.842], [2.639, 9.58, 1.34], [7.036, 5.664, 9.393], [4.733, 6.128, 9.305], [7.235, 2.871, 4.544], [9.795, 7.51, 0.788]], "Si": [[6.771, 1.326, 4.375], [0.028, 1.593, 7.06], [7.16, 1.346, 9.71], [1.275, 7.166, 3.333], [7.168, 8.593, 6.329], [10.022, 3.283, 3.15], [5.046, 4.098, 1.311], [2.647, 1.519, 2.851], [7.315, 7.249, 9.069], [3.988, 6.756, 4.97], [9.841, 1.569, 10.687], [2.6, 5.675, 1.107], [2.313, 2.751, 8.145], [0.18, 0.646, 4.326], [4.278, 9.446, 5.754], [0.295, 10.125, 10.386], [0.045, 5.211, 5.048], [4.464, 2.022, 10.226], [10.116, 7.395, 10.262], [7.367, 4.034, 3.407], [3.592, 7.186, 9.801]]}}, "run_times": ["melt and quench on the learned potential PET-MAD-S 1.6 (with VASP's single points, to correct its pressure), 5 runs (98 to 103 atoms): 2,875 to 6,053 s each on 4 vCPUs (AMD EPYC, Intel Xeon).", "r²SCAN+rVV10 relaxation in VASP, 6 runs (98 to 103 atoms): 141 to 399 s each on 16 vCPUs (AMD EPYC, Intel Xeon).", "r²SCAN response to a field in VASP, 4 runs (98 to 103 atoms): 783 to 1,101 s each on 16 vCPUs (AMD EPYC, Intel Xeon).", "r²SCAN+rVV10 force constants in VASP, 4 runs (98 to 103 atoms): 411 to 746 s each on 16 vCPUs (AMD EPYC, Intel Xeon).", "r²SCAN+rVV10 elastic constants in VASP, with no result: 600 s on 16 vCPUs (Intel Xeon).", "HSE06 levels in VASP, 4 runs (98 to 103 atoms): 91 to 168 s each on 16 vCPUs (AMD EPYC, Intel Xeon).", "r²SCAN optical spectrum in VASP, 4 runs (98 to 103 atoms): 419 to 821 s each on 16 vCPUs (AMD EPYC, Intel Xeon).", "r²SCAN response to a field in VASP (again, by damped steps, as the Born charges had missed their sum rule) (103 atoms): 1,517 s on 16 vCPUs (AMD EPYC).", "r²SCAN+rVV10 elastic constants in VASP, 5 runs (98 to 103 atoms): 544 to 1,048 s each on 16 vCPUs (AMD EPYC).", "melt and quench on the learned potential PET-MAD-S 1.6 (103 atoms): 10,898 s on 4 vCPUs (AMD EPYC)."]}